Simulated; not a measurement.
{"material": "amorphous SiO₂/largely crystalline HfO₂ with an oxide layer of 75% Ra and 25% Dy", "family": "dipole layers between amorphous silica and largely crystalline hafnia", "design": {"dopant": "Ra", "codopant": "Dy", "share": 25}, "added_cations_1e14_per_cm2": {"Dy": 1.81, "Ra": 5.44}, "method": "Learned potentials made this structure. NEP89 quenched the two films, and PET-MAD relaxed them, and then, with every mass set to 25 u, melted the middle of the stack at 5000 K, held it at 3200 K for 4.5 ps, cooled it to 1400 K in 9 ps and then to 100 K, and relaxed it. r²SCAN in our DFT code at 500 eV (PAW, Γ point, dipole correction) then relaxed it for up to 12 steps, towards 0.12 eV/Å. Atoms tagged 0 stayed where the potentials put them, and those tagged 2 moved as one body. The undoped stacks' and crystalline oxides' values were calculated beforehand in our DFT code, with the same PAW files. A threshold shift is the vacuum step of a blank, which is the same stack with a layer of HfO₂, less this stack's. The learned potential is poor for open 4f shells, so it melted Y in place of Dy, and only the DFT relaxation tells the two apart. There Dy is trivalent, with its 4f electrons held in the core, so their levels are left out of the gap.", "check_against_measurements": "This method missed its check: for six elements, differences between mean shifts were 0.32 V off, where 0.25 was allowed and predicting no change gives 0.44. That supports a large change's direction, and not its size. The other quantities are unchecked. Measured with Dy alone, in other stacks: about −0.25 V from a 1 nm cap, of which an unknown share reached the interface (Van Elshocht et al., Journal of Vacuum Science and Technology B 27, 209, 2009). No measured shift was compared for Ra.", "limits": "There is no silicon channel, gate metal or fixed charge, and the layer was put at the interface by hand. The potentials have no explicit long-range electrostatics. PET-MAD's energies favour large dipoles more than r²SCAN's do, so it probably exaggerates differences between layers. The slab's free faces can set its gap. The melt's height is fixed by an assumed volume for each oxide, which the added thickness mostly repeats.", "note": "This is one small glass. Its step scatters from glass to glass by 0.6 to 1.2 V, depending on the layer, so only the mean of many is a prediction. A state's shares are as our DFT code divides it among the atoms, and another division would give other shares.", "caution": "Some of these results are doubtful; see the notes after them.", "zero_of_the_shifts": "The blank only adds HfO₂ to HfO₂, which should shift nothing, yet its vacuum step lies 0.26 ± 0.05 V from that of the stack with no layer, for an unknown cause. So the zero of these shifts is unsure by about that much, and those from the blank were mostly more negative than the measured ones.", "threshold_shift_of_all_cells_V": {"mean": -1.025, "standard_error": 0.08, "cells": 124, "mean_from_the_stack_with_no_layer": -0.768}, "r2SCAN": {"vacuum_step_hafnia_less_silica_eV": -1.477, "slab_gap_eV": 3.605, "highest_filled_state_shares": {"O": 0.95, "Si": 0.0, "Hf": 0.04, "Dy": 0.0, "Ra": 0.0}, "lowest_empty_state_shares": {"O": 0.48, "Si": 0.0, "Hf": 0.52, "Dy": 0.0, "Ra": 0.0}, "threshold_shift_V": -0.149, "largest_force_left_eV_per_angstrom": 0.066, "dopants": {"Dy": {"effective_coordination_number": 5.19, "oxygen_bond_angstrom": 2.263, "share_of_its_oxygens_on_Si": 0.27, "share_of_its_oxygens_on_Hf": 0.82}, "Ra": {"effective_coordination_number": 5.89, "oxygen_bond_angstrom": 2.805, "share_of_its_oxygens_on_Si": 0.34, "share_of_its_oxygens_on_Hf": 0.74}}, "Si_O_Si_bridges": 42, "oxygens_on_one_Si": 12, "O_O_bonds": 0}, "structure_from_the_learned_potentials": {"cell_angstrom": [10.5, 10.5, 30.0], "elements": "O Si O O O O O O O O O O O Si Si Si O O Si Si O O O O Si Si O Si Si O Si O Si O O O O Si O Si Si O O O Si O O O O O Si O O O O O O O Si O Si O Si O O Si Si Si Si O O O O Hf O O O Hf O O O Hf O O Hf O O Hf Hf O O Hf O O O O Hf O O O O Hf Hf O Hf O Hf Hf O Hf O O O Hf O O Hf O O Hf O O O Hf Hf O Hf O O O O Hf Hf O O Hf O O O O O Hf O O O Dy O Dy Ra O O O Ra O Ra O Ra O O Ra Ra", "tags": "10011000111011110011001000001110011011000111110101101001111000011100110012112122211122112221111112212122222121121222112122112111221221122111222111111111111111111", "positions_angstrom": [[3.184, 7.336, 15.656], [8.002, 7.991, 6.116], [7.133, 3.147, 7.487], [7.932, 6.503, 9.546], [3.533, 4.383, 10.616], [8.863, 3.274, 5.579], [6.727, 7.056, 5.729], [1.797, 2.548, 8.566], [9.978, 5.379, 12.25], [10.001, 4.129, 14.62], [8.287, 5.632, 16.072], [3.029, 1.208, 6.652], [9.754, 0.222, 12.041], [7.351, 9.422, 10.913], [0.28, 4.283, 11.252], [2.354, 7.417, 14.3], [7.755, 9.486, 5.454], [6.931, 1.698, 5.23], [4.932, 4.196, 11.438], [2.813, 8.336, 11.52], [6.109, 5.636, 7.862], [7.339, 0.576, 7.59], [1.092, 3.701, 12.587], [2.779, 5.827, 8.468], [5.842, 5.8, 6.275], [6.678, 1.872, 8.357], [9.803, 2.257, 8.035], [6.895, 0.259, 6.032], [4.874, 8.994, 9.471], [1.172, 8.51, 14.5], [1.748, 2.877, 16.814], [10.271, 7.116, 8.247], [10.006, 3.238, 6.716], [3.234, 7.923, 13.04], [7.893, 2.775, 12.429], [5.298, 10.439, 6.034], [6.024, 5.102, 10.532], [6.945, 1.962, 11.397], [10.113, 4.796, 7.162], [2.876, 5.554, 6.868], [8.895, 7.682, 8.905], [7.296, 2.076, 9.814], [1.059, 5.108, 10.16], [6.296, 9.689, 9.714], [0.44, 4.861, 13.582], [1.508, 0.804, 12.945], [8.03, 8.326, 7.701], [5.437, 2.633, 11.453], [1.516, 6.285, 6.283], [3.913, 9.226, 10.768], [0.789, 0.188, 11.596], [4.183, 9.732, 8.2], [7.16, 0.362, 11.732], [0.881, 2.665, 6.067], [4.234, 6.1, 6.144], [8.805, 8.862, 10.101], [2.682, 6.932, 10.792], [1.379, 9.132, 11.496], [2.6, 5.549, 10.01], [3.01, 3.944, 6.674], [10.464, 6.344, 6.823], [6.355, 4.455, 5.46], [4.367, 0.51, 7.237], [1.879, 2.319, 18.39], [0.86, 0.801, 10.085], [6.329, 6.182, 9.35], [2.219, 2.569, 6.986], [7.271, 3.165, 5.874], [0.382, 2.125, 9.266], [5.245, 7.41, 9.407], [9.401, 7.14, 5.817], [5.075, 1.674, 8.14], [7.427, 7.495, 21.179], [9.16, 10.037, 24.342], [3.65, 2.483, 21.141], [0.767, 9.901, 16.816], [5.66, 8.574, 22.949], [3.136, 4.572, 21.143], [2.16, 0.796, 22.762], [2.161, 3.322, 22.95], [7.411, 0.831, 24.718], [9.625, 0.635, 16.696], [5.345, 9.004, 17.084], [8.205, 9.905, 17.274], [7.409, 7.455, 23.238], [3.908, 6.081, 24.71], [5.36, 1.858, 19.164], [6.966, 8.581, 18.22], [2.16, 10.039, 24.343], [3.911, 8.889, 24.77], [9.158, 0.791, 22.759], [0.331, 3.393, 19.289], [0.303, 7.334, 21.052], [1.879, 4.743, 19.791], [9.617, 4.983, 19.14], [7.397, 5.011, 20.631], [8.892, 3.914, 16.71], [3.91, 0.831, 24.713], [2.16, 8.572, 22.951], [3.866, 6.793, 21.099], [5.661, 6.048, 22.757], [6.606, 3.39, 19.694], [3.91, 2.206, 23.243], [9.16, 3.317, 22.954], [5.66, 4.79, 24.339], [7.407, 3.641, 24.768], [3.909, 7.457, 23.24], [1.481, 0.031, 14.874], [7.409, 8.889, 24.765], [5.528, 0.572, 20.658], [3.804, 10.11, 20.806], [0.411, 3.638, 24.768], [0.616, 4.077, 17.124], [5.661, 10.04, 24.342], [9.162, 8.568, 22.95], [0.407, 6.079, 24.718], [9.063, 6.393, 20.486], [6.616, 9.738, 19.746], [9.164, 6.041, 22.758], [2.481, 1.014, 19.977], [2.154, 6.045, 22.76], [3.911, 3.64, 24.768], [8.514, 2.214, 15.673], [3.36, 9.146, 17.118], [0.41, 7.452, 23.244], [1.194, 10.07, 19.997], [5.841, 6.362, 20.614], [3.358, 0.177, 18.3], [0.411, 8.888, 24.77], [7.41, 6.082, 24.71], [0.974, 1.846, 15.804], [2.16, 4.789, 24.342], [7.409, 2.204, 23.244], [4.88, 4.574, 20.03], [8.755, 7.685, 18.934], [0.41, 2.203, 23.242], [5.66, 3.323, 22.948], [7.187, 3.594, 17.836], [9.604, 2.088, 18.224], [0.625, 2.243, 20.891], [5.663, 0.797, 22.761], [9.16, 4.788, 24.342], [0.408, 0.829, 24.714], [2.568, 7.707, 18.313], [9.796, 0.078, 14.725], [2.27, 8.271, 20.382], [10.181, 3.03, 10.465], [9.532, 1.957, 13.602], [0.068, 7.136, 17.142], [1.48, 6.001, 14.061], [5.966, 6.893, 18.731], [3.335, 10.35, 15.458], [5.33, 1.443, 16.587], [4.921, 4.793, 12.911], [7.119, 5.664, 13.401], [3.215, 3.273, 16.339], [9.262, 10.406, 20.352], [7.227, 1.979, 21.024], [7.125, 8.26, 11.998], [9.466, 8.386, 13.016], [4.228, 5.542, 17.19]]}, "structure_after_r2SCAN": {"cell_angstrom": [10.5, 10.5, 30.0], "elements": "O Si O O O O O O O O O O O Si Si Si O O Si Si O O O O Si Si O Si Si O Si O Si O O O O Si O Si Si O O O Si O O O O O Si O O O O O O O Si O Si O Si O O Si Si Si Si O O O O Hf O O O Hf O O O Hf O O Hf O O Hf Hf O O Hf O O O O Hf O O O O Hf Hf O Hf O Hf Hf O Hf O O O Hf O O Hf O O Hf O O O Hf Hf O Hf O O O O Hf Hf O O Hf O O O O O Hf O O O Dy O Dy Ra O O O Ra O Ra O Ra O O Ra Ra", "tags": "10011000111011110011001000001110011011000111110101101001111000011100110012112122211122112221111112212122222121121222112122112111221221122111222111111111111111111", "positions_angstrom": [[3.222, 7.364, 15.641], [8.002, 7.991, 6.116], [7.133, 3.147, 7.487], [7.93, 6.494, 9.519], [3.531, 4.364, 10.586], [8.863, 3.274, 5.579], [6.727, 7.056, 5.729], [1.797, 2.548, 8.566], [10.003, 5.354, 12.223], [10.126, 4.07, 14.537], [8.638, 5.755, 15.968], [3.029, 1.208, 6.652], [9.732, 0.229, 12.014], [7.379, 9.382, 10.903], [0.33, 4.285, 11.22], [2.388, 7.472, 14.293], [7.755, 9.486, 5.454], [6.931, 1.698, 5.23], [4.928, 4.147, 11.407], [2.785, 8.325, 11.501], [6.109, 5.636, 7.862], [7.339, 0.576, 7.59], [1.252, 3.794, 12.51], [2.779, 5.827, 8.468], [5.842, 5.8, 6.275], [6.678, 1.872, 8.357], [9.803, 2.257, 8.035], [6.895, 0.259, 6.032], [4.877, 8.976, 9.468], [1.23, 8.585, 14.494], [1.923, 2.908, 16.735], [10.271, 7.116, 8.247], [10.006, 3.238, 6.716], [3.247, 7.955, 13.013], [7.852, 2.743, 12.436], [5.298, 10.439, 6.034], [6.036, 5.051, 10.503], [6.931, 1.92, 11.385], [10.113, 4.796, 7.162], [2.876, 5.554, 6.868], [8.895, 7.682, 8.905], [7.313, 2.061, 9.806], [1.042, 5.089, 10.071], [6.306, 9.652, 9.709], [0.532, 4.879, 13.531], [1.512, 0.829, 12.86], [8.03, 8.326, 7.701], [5.414, 2.572, 11.393], [1.516, 6.285, 6.283], [3.878, 9.207, 10.73], [0.76, 0.155, 11.561], [4.183, 9.732, 8.2], [7.136, 0.325, 11.717], [0.881, 2.665, 6.067], [4.234, 6.1, 6.144], [8.822, 8.859, 10.081], [2.639, 6.897, 10.815], [1.342, 9.097, 11.492], [2.593, 5.53, 10.002], [3.01, 3.944, 6.674], [10.464, 6.344, 6.823], [6.355, 4.455, 5.46], [4.367, 0.51, 7.237], [2.002, 2.301, 18.296], [0.835, 0.741, 10.03], [6.33, 6.165, 9.354], [2.219, 2.569, 6.986], [7.271, 3.165, 5.874], [0.386, 2.098, 9.263], [5.234, 7.384, 9.424], [9.401, 7.14, 5.817], [5.075, 1.674, 8.14], [7.636, 7.489, 21.136], [9.383, 10.002, 24.28], [3.904, 2.446, 21.069], [0.892, 10.024, 16.764], [5.883, 8.538, 22.887], [3.382, 4.548, 21.082], [2.383, 0.761, 22.7], [2.384, 3.287, 22.888], [7.634, 0.796, 24.656], [9.739, 0.717, 16.658], [5.554, 9.074, 16.979], [8.366, 9.952, 17.235], [7.632, 7.42, 23.177], [4.132, 6.046, 24.648], [5.632, 1.878, 19.01], [7.123, 8.621, 18.166], [2.384, 10.004, 24.282], [4.134, 8.854, 24.708], [9.381, 0.756, 22.697], [0.522, 3.411, 19.222], [0.533, 7.338, 21.005], [2.172, 4.707, 19.705], [9.867, 5.041, 19.06], [7.636, 5.03, 20.504], [9.114, 4.013, 16.627], [4.134, 0.796, 24.652], [2.384, 8.537, 22.889], [4.086, 6.781, 21.052], [5.884, 6.013, 22.695], [6.841, 3.408, 19.551], [4.133, 2.171, 23.181], [9.383, 3.282, 22.892], [5.883, 4.755, 24.277], [7.63, 3.606, 24.707], [4.132, 7.422, 23.178], [1.594, 0.103, 14.826], [7.632, 8.854, 24.703], [5.714, 0.642, 20.547], [3.997, 10.145, 20.723], [0.635, 3.603, 24.707], [0.831, 4.135, 17.059], [5.884, 10.005, 24.28], [9.385, 8.533, 22.889], [0.631, 6.044, 24.657], [9.282, 6.44, 20.383], [6.774, 9.743, 19.71], [9.387, 6.006, 22.696], [2.65, 1.016, 19.888], [2.378, 6.01, 22.698], [4.134, 3.605, 24.706], [8.629, 2.272, 15.636], [3.58, 9.204, 17.038], [0.633, 7.416, 23.182], [1.379, 10.089, 19.973], [6.069, 6.358, 20.54], [3.553, 0.223, 18.227], [0.634, 8.853, 24.708], [7.633, 6.047, 24.648], [1.111, 1.923, 15.714], [2.383, 4.754, 24.28], [7.632, 2.169, 23.182], [5.118, 4.562, 19.976], [8.92, 7.735, 18.889], [0.634, 2.168, 23.181], [5.883, 3.288, 22.886], [7.353, 3.751, 17.698], [9.729, 2.18, 18.194], [0.841, 2.294, 20.843], [5.886, 0.762, 22.7], [9.383, 4.753, 24.28], [0.631, 0.794, 24.652], [2.773, 7.803, 18.286], [9.879, 0.154, 14.698], [2.486, 8.31, 20.346], [10.226, 2.988, 10.502], [9.592, 1.98, 13.552], [0.285, 7.283, 17.06], [1.458, 6.093, 14.039], [6.111, 6.945, 18.683], [3.444, 10.372, 15.369], [5.565, 1.534, 16.35], [4.963, 4.71, 12.88], [7.247, 5.556, 13.218], [3.393, 3.288, 16.28], [9.41, 10.409, 20.27], [7.408, 1.999, 20.957], [7.16, 8.212, 11.967], [9.421, 8.47, 13.235], [4.19, 5.566, 17.352]]}, "notes_on_the_results": {"known_limit": "Where our DFT code holds a lanthanide's 4f shell in the core, it uses pslibrary's PAW files with an added f projector. That projector was set by agreement with VASP, so a repeat in VASP isn't wholly independent. "}, "run_times": ["melt and quench of 2 cells with the learned potential PET-MAD, 64 runs (161 atoms): 2,037 to 5,938 s each on 4 vCPUs (AMD EPYC, Intel Xeon).", "r²SCAN relaxation in our DFT code, 127 runs (161 atoms): 320 to 2,757 s each on 16 vCPUs (AMD EPYC, Intel Xeon).", "HSE06 single point in our DFT code, 4 runs (161 atoms): 553 to 1,303 s each on 16 vCPUs (AMD EPYC, Intel Xeon)."]}